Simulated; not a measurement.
{"formula": "YCo3O6", "space_group": "C2/m", "property": "point defect", "of": {"defect": "Co on Y's site"}, "method": {"name": "HSE06 supercell at one k-point, with the atoms held where r²SCAN left them after a search in PBEsol, and corrected for its size", "program": "VASP 6.6.1, with our DFT code for the band gap and the permittivities, and pydefect 0.10.1 for the correction"}, "notes": ["Charges from +2 to −2 were calculated, in a supercell of 80 atoms whose images lie 9.8 Å apart. There, at one mean-value k-point, away from Γ, VASP relaxed 25 defect structures with PBEsol, and then, with r²SCAN, the best at each charge that the defect held. A relaxation stops, often at its first step in the second functional, once it is predicted to gain under 4 meV more in the first or 8 meV in the second, and that gain is counted. One that runs out of steps may have up to 50 meV left. The size correction (after Kumagai and Oba) uses a static permittivity of 11.2 to 11.6 by axis.", "VASP then ran HSE06 on five of the defect's structures and on the perfect cell, with the atoms held. Those are the states that were stable in r²SCAN or might become so, with any other spin that lay lowest in PBEsol but that neither of the two could hold, and the hybrid hasn't tested any other charge. The valence-band top is the perfect cell's highest level, moved by r²SCAN's step from its k-point to the true top, and the gap of 4.2 eV is HSE06's by our DFT code.", "An electron that might trap itself beside it wasn't sought. Only the nearest neighbours are listed, so longer bonds may be left out. The host's Co may turn high-spin beside a defect, which wasn't sought, so lower states may have been missed.", "HSE06 may make the gap of a non-magnetic compound of Co far too wide, as it does pyrite's by over 1 eV, so levels may lie nearer one edge or both than is given.", "The remaining notes are on the crystal's structure and ground state.", "The gap in r²SCAN is typically 20 to 30% too narrow, by our tests."], "caution": "Some of these results are doubtful; see the notes after them.", "structure": {"cell": {"a": 4.881, "b": 8.448, "c": 5.452, "beta": 107.28}, "sites": [["Y", "2a", 0, 0, 0], ["Co", "2d", 0, 0.5, 0.5], ["Co", "4h", 0, 0.1682, 0.5], ["O", "4i", 0.2277, 0, 0.6907], ["O", "8j", 0.2319, 0.3345, 0.6928]], "relaxed_in": "r²SCAN", "starting_structure": "a guess, made by putting other elements into another crystal's structure, and relaxing or resizing it with learned potentials"}, "values": {"host_band_gap_eV": 4.17, "stable_charges": [0, -1, -2], "further_charges_may_be_stable": true, "transition_levels": [{"charges": "0/-1", "above_valence_band_eV": 0.47, "below_conduction_band_eV": 3.7}, {"charges": "-1/-2", "above_valence_band_eV": 4.03, "below_conduction_band_eV": 0.14}]}, "ground_state": {"method": "r²SCAN", "program": "our DFT code", "energy_above_hull_meV_per_atom": 5, "magnetic_order": "none"}, "notes_on_the_results": {"notes": ["As the Fermi level rises through the gap, the defect's charge goes from 0 to −1, then −2. (0/−1) lies 0.47 eV above the valence-band top and 3.70 eV below the conduction-band bottom. (−1/−2) lies 4.03 eV above the valence-band top and 0.14 eV below the conduction-band bottom. No positive state was found to be stable in the gap (though the crossing (+1/0) lies only 0.26 eV inside the valence band).", "Counting from the valence-band top, the study from r²SCAN's energies, in the same gap, has (0/−1) at 1.79 eV; (−1/−2) at 3.72 eV. Not all of that study's levels are settled.", "At a charge of 0, with four unpaired electrons and 70% of the atoms' spin on one Co, it has 6 O at 2.19 to 2.22 Å, where Y had 6 O at 2.28 Å. At a charge of −1, with three unpaired electrons and 92% of the atoms' spin on one Co, it has 6 O at 2.19 to 2.22 Å, where Y had 6 O at 2.28 Å. At a charge of −2, with two unpaired electrons and 71% of the atoms' spin on one Co, it has 6 O at 2.15 to 2.28 Å, where Y had 6 O at 2.28 Å.", "At a charge of −2, HSE06 leaves a force of 2.5 eV/Å, net of any in the perfect cell, on an atom, so that state might gain up to some tenths of an eV by relaxing.", "Where Co has a partly filled d or f shell, its levels are less sure, since its structures and spins come from semilocal functionals, and a hybrid too can misplace such a shell. At a charge of +1 a state with five unpaired electrons lay lowest in PBEsol, but had some of its charge in a band. So the one that was kept, with one unpaired electron, may be an excited state, and that charge more stable than it seems. This method has missed carriers that trap themselves on low-spin Co in its oxides, so it may miss one on Co here, and a level near a band edge may in truth be deeper. That near the conduction-band bottom, and at so high a charge, (−1/−2) may not lie in the gap at all, given the error of the correction for the cell's size.", "These further numbers aren't settled. Another state at a charge of +1 isn't counted, since a carrier is held only weakly or loosely, and a distortion that wasn't calculated might trap it. If it is counted, then by HSE06's own states, at +1, 0, −1 and −2, (+1/0) lies 0.01 eV above the valence-band top. The energy of so spread a hole depends on the cell. At its one k-point, the perfect crystal's highest filled level lies 0.05 eV below the valence-band top, and the hole gains up to 0.15 eV by exchange with itself."], "on_the_method": {"known_error": "This sort of defect wasn't checked systematically, but donors' levels deeper than 0.1 eV were 0.3 eV from measured ones on average, and anion vacancies' 0.5 eV."}}, "run_times": {"this_property": ["Our DFT code, r²SCAN single point (10 atoms, 100 k-points): 6 s on 4 vCPUs (Intel Xeon).", "Our DFT code, HSE06 single point with band energies (10 atoms, 100 k-points, bands at 9 k-points): 79 s on 16 vCPUs (Intel Xeon).", "Our DFT code, r²SCAN single point with band energies (10 atoms, 180 k-points, bands at 4 k-points): 9 s on 4 vCPUs (Intel Xeon).", "Our DFT code, r²SCAN DFPT Γ-point phonons, permittivity and Born charges with their ground state (10 atoms, 180 k-points, further k-points of its own for the field's response): 33 s on 16 vCPUs (Intel Xeon).", "pydefect, finite-size charge corrections, 31 runs: 1 to 3 s each on 4 vCPUs (AMD EPYC), summing to 69 s.", "Its runs, timed or not, include those on the perfect crystal, and the semilocal search for the defect's structures."]}}